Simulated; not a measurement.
{"series": "Cd through sheets with one chalcogen vacancy in the upper face", "what_changes": "the sheet", "about": "These values are gathered from the members' own records, and the series may have further members that aren't given here. A pair of members is compared in the methods that have both. The methods disagree on it if two put it in opposite orders, each by more than any stated margin, and it's otherwise too close to tell if one is within that margin. Signs are counted likewise. A percentage is null where the mean size is within the margin. Agreement between methods doesn't show that they're right.", "quantities": [{"quantity": "the barrier for one neutral atom to pass through, from where it lands on the upper face (0 where it falls into the opening; a low one can hide a deep trap, as it leaves out the energy to get away), in eV", "methods_and_checks": ["Plane-wave PAW DFT in our DFT code, on a neutral, free-standing sheet. r²SCAN+rVV10 (in TaS₂ and NbS₂, rev-vdW-DF2) relaxed the minima and paths, which the learned potential PET-MAD-S 1.6 proposed, and the other functionals are single points at its structures. The barriers are unchecked, as we found no measured one for a metal's passage through a known opening. Against related measurements, mostly on supported sheets or bulk crystals, r²SCAN+rVV10 missed two of our marks. Taking a top under the free atom's energy plus 0.3 eV as passable, it gave 4 of 5 reported outcomes (3 of them inferred with DFT's help), but not the only one that was blocked, Au at bilayer silica. For K on graphene it gave a binding 46% (0.46 eV) stronger, and a height just over 7% lower, than those on graphite, against marks of 25% and 7%. It met our marks on 6 bond lengths in graphene's holes (1.2% off on average; 4 are EXAFS fits of N-doped carbon powders) and on adatoms' sites and magnetism (5 of 6 right, but not Co's site). The search can miss a lower path or minimum. A second one, with other random starts and twice the effort, moved 5 of 58 random cases' barriers by over 0.1 eV: one down by 0.4 eV (53%), and four up by 8 to 14%. Another learned potential led DFT to a barrier over 0.1 eV lower in 2 of 27 (by 4 to 5%), and to such a deeper minimum in 1 of 28 (by 7% of its binding). Cells about twice as large moved 10 barriers by 0.05 eV on average (1.5% of their mean, but 45% of the smallest), and their binding energies by up to 7%, though the cases that depend most on the k-mesh weren't among them. In 4 cases VASP, on the same structures, differed by up to 0.02 eV in the barrier (at most 8%) and up to 0.13 eV in the binding energy (29% of that one)."], "members": [{"member": "monolayer 1H-MoSe₂", "r²SCAN+rVV10": 4.89, "HSE06+rVV10": 4.9, "rev-vdW-DF2": 4.84, "RPBE": 4.8}, {"member": "monolayer 1H-MoTe₂", "note": "In r²SCAN+rVV10 the cell's moment is 2 μB at the upper landing and 0 at the top, so the barrier assumes that the spin changes freely on the way.", "r²SCAN+rVV10": 3.37, "HSE06+rVV10": 3.33, "rev-vdW-DF2": 3.2, "RPBE": 3.16}, {"member": "monolayer 1H-TaS₂", "note": "On the way from below the atom meets a trap, out of which it has to climb about 4.2 eV in rev-vdW-DF2, more than the barrier from that side.", "rev-vdW-DF2": 4.1, "r²SCAN+rVV10": 4.0, "RPBE": 4.1}, {"member": "monolayer 1H-WSe₂", "r²SCAN+rVV10": 5.25, "HSE06+rVV10": 5.39, "rev-vdW-DF2": 5.2, "RPBE": 5.18}, {"member": "monolayer 1H-WS₂", "note": "In r²SCAN+rVV10 the cell's moment is 2 μB at the upper landing and 0 at the top, so the barrier assumes that the spin changes freely on the way.", "r²SCAN+rVV10": 6.84, "HSE06+rVV10": 6.76, "rev-vdW-DF2": 6.71, "RPBE": 6.89}, {"member": "monolayer 1T-HfSe₂", "note": "In r²SCAN+rVV10 the cell's moment is 0 μB at the upper landing and 2 at the top, so the barrier assumes that the spin changes freely on the way.", "r²SCAN+rVV10": 2.85, "HSE06+rVV10": 2.88, "rev-vdW-DF2": 2.92, "RPBE": 2.88}, {"member": "monolayer 1T-HfS₂", "r²SCAN+rVV10": 3.59, "HSE06+rVV10": 3.7, "rev-vdW-DF2": 3.59, "RPBE": 3.86}, {"member": "monolayer 1T-PtSe₂", "note": "In r²SCAN+rVV10 the cell's moment is 2 μB at the upper landing and 0 at the top, so the barrier assumes that the spin changes freely on the way.", "r²SCAN+rVV10": 1.98, "HSE06+rVV10": 2.15, "rev-vdW-DF2": 1.74, "RPBE": 1.55}, {"member": "monolayer 1T-PtS₂", "note": "In r²SCAN+rVV10 the cell's moment is 2 μB at the upper landing and 0 at the top, so the barrier assumes that the spin changes freely on the way.", "r²SCAN+rVV10": 2.2, "HSE06+rVV10": 2.47, "rev-vdW-DF2": 1.93, "RPBE": 2.02}, {"member": "monolayer 1T-SnS₂", "note": "A trap lies on the path, out of which the atom has to climb about 1.9 eV in r²SCAN+rVV10, more than the barrier from above. On the way from below the atom meets a trap, out of which it has to climb about 1.7 eV in r²SCAN+rVV10, more than the barrier from that side. The finer k-mesh moved r²SCAN+rVV10's barrier from 0.81 to 1.08 eV, so it probably depends on the cell's size too.", "r²SCAN+rVV10": 1.08, "HSE06+rVV10": 1.15, "rev-vdW-DF2": 0.85, "RPBE": 0.69}, {"member": "monolayer 1T-TiS₂", "r²SCAN+rVV10": 2.43, "HSE06+rVV10": 2.49, "rev-vdW-DF2": 2.22, "RPBE": 2.25}, {"member": "monolayer 1T-ZrS₂", "note": "In r²SCAN+rVV10 the cell's moment is 2 μB at the upper landing and 0 at the top, so the barrier assumes that the spin changes freely on the way.", "r²SCAN+rVV10": 3.17, "HSE06+rVV10": 3.13, "rev-vdW-DF2": 3.15, "RPBE": 3.34}, {"member": "monolayer GaS", "r²SCAN+rVV10": 2.01, "HSE06+rVV10": 2.09, "rev-vdW-DF2": 2.06, "RPBE": 2.27}, {"member": "monolayer GaSe", "r²SCAN+rVV10": 1.58, "HSE06+rVV10": 1.64, "rev-vdW-DF2": 1.54, "RPBE": 1.65}, {"member": "monolayer InSe", "r²SCAN+rVV10": 1.24, "HSE06+rVV10": 1.3, "rev-vdW-DF2": 1.29, "RPBE": 1.5}], "agreement": {"margin": 0.1, "all methods": {"on_each_member's_sign": {"agree": 15, "disagree": 0}, "on_each_pair's_order": {"agree": 98, "too_close_to_tell": 5}}, "rev-vdW-DF2 against r²SCAN+rVV10": {"on_each_member's_sign": {"agree": 15, "disagree": 0}, "on_each_pair's_order": {"agree": 102, "disagree": 1}, "mean_difference": -0.076, "mean_absolute_difference_as_percent_of_the_mean_size": 3.6, "mean_absolute_difference_in_changes_between_members_as_percent_of_their_mean_size": 7.9}, "RPBE against r²SCAN+rVV10": {"on_each_member's_sign": {"agree": 15, "disagree": 0}, "on_each_pair's_order": {"agree": 99, "too_close_to_tell": 4}, "mean_difference": -0.0227, "mean_absolute_difference_as_percent_of_the_mean_size": 5.9, "mean_absolute_difference_in_changes_between_members_as_percent_of_their_mean_size": 14.3}, "HSE06+rVV10 against r²SCAN+rVV10": {"on_each_member's_sign": {"agree": 14, "disagree": 0}, "on_each_pair's_order": {"agree": 89, "disagree": 0}, "mean_difference": 0.0643, "mean_absolute_difference_as_percent_of_the_mean_size": 2.9, "mean_absolute_difference_in_changes_between_members_as_percent_of_their_mean_size": 5.6}}}, {"quantity": "the atom's binding energy in the deepest minimum that was found at the opening with the sheet's atoms in their places, from the free atom (positive where it binds), in eV", "methods_and_checks": ["Plane-wave PAW DFT in our DFT code, on a neutral, free-standing sheet. r²SCAN+rVV10 (in TaS₂ and NbS₂, rev-vdW-DF2) relaxed the minima and paths, which the learned potential PET-MAD-S 1.6 proposed, and the other functionals are single points at its structures. The barriers are unchecked, as we found no measured one for a metal's passage through a known opening. Against related measurements, mostly on supported sheets or bulk crystals, r²SCAN+rVV10 missed two of our marks. Taking a top under the free atom's energy plus 0.3 eV as passable, it gave 4 of 5 reported outcomes (3 of them inferred with DFT's help), but not the only one that was blocked, Au at bilayer silica. For K on graphene it gave a binding 46% (0.46 eV) stronger, and a height just over 7% lower, than those on graphite, against marks of 25% and 7%. It met our marks on 6 bond lengths in graphene's holes (1.2% off on average; 4 are EXAFS fits of N-doped carbon powders) and on adatoms' sites and magnetism (5 of 6 right, but not Co's site). The search can miss a lower path or minimum. A second one, with other random starts and twice the effort, moved 5 of 58 random cases' barriers by over 0.1 eV: one down by 0.4 eV (53%), and four up by 8 to 14%. Another learned potential led DFT to a barrier over 0.1 eV lower in 2 of 27 (by 4 to 5%), and to such a deeper minimum in 1 of 28 (by 7% of its binding). Cells about twice as large moved 10 barriers by 0.05 eV on average (1.5% of their mean, but 45% of the smallest), and their binding energies by up to 7%, though the cases that depend most on the k-mesh weren't among them. In 4 cases VASP, on the same structures, differed by up to 0.02 eV in the barrier (at most 8%) and up to 0.13 eV in the binding energy (29% of that one)."], "members": [{"member": "monolayer 1H-MoSe₂", "r²SCAN+rVV10": 1.0, "HSE06+rVV10": 1.35, "rev-vdW-DF2": 0.38, "RPBE": -0.28}, {"member": "monolayer 1H-MoTe₂", "r²SCAN+rVV10": 1.5, "HSE06+rVV10": 1.91, "rev-vdW-DF2": 0.88, "RPBE": 0.23}, {"member": "monolayer 1H-TaS₂", "rev-vdW-DF2": 1.03, "r²SCAN+rVV10": 1.3, "RPBE": 0.46}, {"member": "monolayer 1H-WSe₂", "r²SCAN+rVV10": 0.41, "HSE06+rVV10": 0.67, "rev-vdW-DF2": -0.17, "RPBE": -0.86}, {"member": "monolayer 1H-WS₂", "r²SCAN+rVV10": 0.33, "HSE06+rVV10": 0.4, "rev-vdW-DF2": -0.18, "RPBE": -0.8}, {"member": "monolayer 1T-HfSe₂", "r²SCAN+rVV10": 1.32, "HSE06+rVV10": 1.36, "rev-vdW-DF2": 1.05, "RPBE": 0.46}, {"member": "monolayer 1T-HfS₂", "r²SCAN+rVV10": 1.22, "HSE06+rVV10": 1.25, "rev-vdW-DF2": 0.96, "RPBE": 0.38}, {"member": "monolayer 1T-PtSe₂", "r²SCAN+rVV10": 1.54, "HSE06+rVV10": 1.64, "rev-vdW-DF2": 0.82, "RPBE": 0.09}, {"member": "monolayer 1T-PtS₂", "r²SCAN+rVV10": 1.22, "HSE06+rVV10": 1.35, "rev-vdW-DF2": 0.51, "RPBE": -0.2}, {"member": "monolayer 1T-SnS₂", "note": "In r²SCAN+rVV10 a minimum with an atom of the sheet out of its place lies 0.76 eV deeper. The finer k-mesh moved r²SCAN+rVV10's barrier from 0.81 to 1.08 eV, so it probably depends on the cell's size too.", "r²SCAN+rVV10": 0.93, "HSE06+rVV10": 0.93, "rev-vdW-DF2": 0.63, "RPBE": 0.04}, {"member": "monolayer 1T-TiS₂", "r²SCAN+rVV10": 1.16, "HSE06+rVV10": 1.11, "rev-vdW-DF2": 0.9, "RPBE": 0.25}, {"member": "monolayer 1T-ZrS₂", "r²SCAN+rVV10": 1.17, "HSE06+rVV10": 1.17, "rev-vdW-DF2": 0.9, "RPBE": 0.32}, {"member": "monolayer GaS", "note": "In r²SCAN+rVV10 a minimum with an atom of the sheet out of its place lies 0.21 eV deeper.", "r²SCAN+rVV10": 0.3, "HSE06+rVV10": 0.32, "rev-vdW-DF2": 0.23, "RPBE": -0.1}, {"member": "monolayer GaSe", "note": "In r²SCAN+rVV10 a minimum with an atom of the sheet out of its place lies 0.2 eV deeper.", "r²SCAN+rVV10": 0.32, "HSE06+rVV10": 0.35, "rev-vdW-DF2": 0.25, "RPBE": -0.08}, {"member": "monolayer InSe", "note": "In r²SCAN+rVV10 a minimum with an atom of the sheet out of its place lies 0.3 eV deeper.", "r²SCAN+rVV10": 0.34, "HSE06+rVV10": 0.35, "rev-vdW-DF2": 0.24, "RPBE": -0.08}], "agreement": {"margin": 0.1, "all methods": {"on_each_member's_sign": {"agree": 6, "disagree": 4, "too_close_to_tell": 5}, "on_each_pair's_order": {"agree": 59, "disagree": 22, "too_close_to_tell": 24}}, "rev-vdW-DF2 against r²SCAN+rVV10": {"on_each_member's_sign": {"agree": 13}, "on_each_pair's_order": {"agree": 71, "disagree": 7, "too_close_to_tell": 27}, "mean_difference": -0.375, "mean_absolute_difference_as_percent_of_the_mean_size": 40.0, "mean_absolute_difference_in_changes_between_members_as_percent_of_their_mean_size": 50.1}, "RPBE against r²SCAN+rVV10": {"on_each_member's_sign": {"agree": 6, "disagree": 4, "too_close_to_tell": 5}, "on_each_pair's_order": {"agree": 63, "disagree": 15, "too_close_to_tell": 27}, "mean_difference": -0.949, "mean_absolute_difference_as_percent_of_the_mean_size": 101.2, "mean_absolute_difference_in_changes_between_members_as_percent_of_their_mean_size": 77.1}, "HSE06+rVV10 against r²SCAN+rVV10": {"on_each_member's_sign": {"agree": 14, "disagree": 0}, "on_each_pair's_order": {"agree": 67, "too_close_to_tell": 22}, "mean_difference": 0.1, "mean_absolute_difference_as_percent_of_the_mean_size": 11.8, "mean_absolute_difference_in_changes_between_members_as_percent_of_their_mean_size": 27.6}}}]}